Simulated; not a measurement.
{"formula": "C12H10Cl2N6S2Zn", "space_group": "C2/c", "property": "effective masses", "method": {"name": "r²SCAN+rVV10 without spin–orbit coupling or phonons, as the bare bands' conductivity masses, averaged over each edge's carriers at 300 K", "program": "The DFT code and BoltzTraP2 26.3.1"}, "notes": ["A carrier's mass is the harmonic mean over directions.", "The distance to the next band is the least at one k-point, among the states within 0.1 eV of the edge.", "Coordinates of k are in the reciprocal axes of the conventional cell.", "The remaining notes are on the crystal's structure and ground state.", "In a crystal of molecules, the gap in r²SCAN+rVV10 was typically 35 to 45% narrower than by G₀W₀ in our tests."], "structure": {"cell": {"a": 27.252, "b": 4.584, "c": 12.326, "beta": 102.48}, "sites": [["Zn", "4e", 0, 0.0673, 0.25], ["C", "8f", 0.097, 0.0275, 0.1968], ["C", "8f", 0.0979, 0.2046, 0.1077], ["C", "8f", 0.1373, 0.0484, 0.2903], ["C", "8f", 0.1377, 0.4053, 0.1096], ["C", "8f", 0.1779, 0.2494, 0.2908], ["C", "8f", 0.1776, 0.4318, 0.1984], ["N", "8f", 0.0563, 0.1638, 0.7013], ["N", "8f", 0.1426, 0.1099, 0.8833], ["N", "8f", 0.213, 0.2375, 0.386], ["H", "8f", 0.0414, 0.2561, 0.6259], ["H", "8f", 0.067, 0.3271, 0.758], ["H", "8f", 0.0679, 0.1921, 0.0342], ["H", "8f", 0.1355, 0.4592, 0.5367], ["H", "8f", 0.2079, 0.4148, 0.6982], ["S", "8f", 0.1947, 0.0067, 0.9633], ["Cl", "8f", 0.0348, 0.3418, 0.3966]], "relaxed_in": "r²SCAN+rVV10", "starting_structure": "a measured one from the Crystallography Open Database"}, "values": {"electron_mass_mₑ": 4.5, "electron_masses_by_direction_mₑ": {"along b": 2.1, "at 9° from [101]": 7.0, "at 23° from c": 20}, "electron_density_of_states_mass_mₑ": 4.6, "effective_density_of_conduction_states_at_300_K_per_cm3": 2.4e+20, "conduction_bottom_at": "zone-boundary point k = (1, 0, 0)", "distance_to_the_next_conduction_band_eV": 0.0, "hole_mass_mₑ": 4.0, "hole_masses_by_direction_mₑ": {"along b": 1.5, "at 13° from c": 18, "at 13° from the normal to the bc plane": 37}, "hole_density_of_states_mass_mₑ": 5.6, "effective_density_of_valence_states_at_300_K_per_cm3": 3.3e+20, "valence_top_at": "zone-boundary point k = (0.5, 0.5, 0)", "distance_to_the_next_valence_band_eV": 0.0}, "ground_state": {"method": "r²SCAN+rVV10", "program": "dft", "energy_above_hull_meV_per_atom": 234, "magnetic_order": "none"}, "notes_on_the_results": {"on_the_method": {"known_error": "We have no test on crystals of molecules or on bands as narrow as its electrons' and holes', whose masses depend strongly on the functional, and whose real carriers often hop as small polarons."}}, "run_times": {"this_property": ["r²SCAN+rVV10 single point with band energies, 6 runs (66 atoms, 15 k-points): from 10 s (bands at 1 k-point) to 93 s (bands at 320 k-points) on 16 vCPUs (Intel Xeon), summing to 4.8 min.", "BoltzTraP2, band interpolation and Boltzmann transport (66 atoms, 8 bands, 191 irreducible k-points): 4 s on 4 vCPUs (AMD EPYC).", "Together these used 77 vCPU-minutes."]}}